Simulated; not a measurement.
{"formula": "Sc2Ni3Zn", "space_group": "P6_3/mmc", "property": "electric field gradients and quadrupole couplings", "method": {"name": "r²SCAN", "program": "our DFT code", "known_error": "In our tests on 74 crystals, 83 quadrupole couplings of various elements lay typically 10% from the measured ones, and within 25% four times in five, though small ones can be far off."}, "notes": ["The gradients are for atoms at rest. Vzz is the tensor's principal value of largest size. A coupling is the size of eQVzz/h, for the isotope's tabulated quadrupole moment Q (Stone, IAEA, INDC(NDS)-0833, 2021).", "The gradient at Ni is less sure than the known error says. In our repeats of gradients over 0.3 × 10²¹ V/m² that passed our other checks, our DFT code's and VASP's sizes differed by over a quarter at 17 of 48 sites of Ni and 12 of 44 of Ir, against 4% of all others."], "caution": "Some of these results are doubtful; see the notes after them.", "structure": {"cell": {"a": 4.997, "c": 7.797}, "sites": [["Sc", "4f", "1/3", "2/3", 0.0608], ["Ni", "6h", 0.8296, 0.6592, 0.25], ["Zn", "2a", 0, 0, 0]], "relaxed_in": "r²SCAN", "starting_structure": "a calculated one from the Alexandria database"}, "values": {"sites": {"Sc": {"Vzz_1e21_V_per_m2": -0.01}, "Ni": {"Vzz_1e21_V_per_m2": -3.34, "asymmetry": 0.01, "isotope": "61Ni", "quadrupole_coupling_size_MHz": 13.1, "highest_NQR_line_MHz": 6.54}, "Zn": {"Vzz_1e21_V_per_m2": -4.46, "asymmetry": 0.0, "isotope": "67Zn", "quadrupole_coupling_size_MHz": 13.1, "highest_NQR_line_MHz": 3.94}}}, "ground_state": {"method": "r²SCAN", "program": "our DFT code", "energy_above_hull_meV_per_atom": 1, "magnetic_order": "none"}, "notes_on_the_results": {"notes": ["At Sc, a coarser mesh of k-points changes the gradient by 391%.", "At Ni and Zn, a coarser mesh of k-points may change the gradient by up to a quarter, or by 0.04 × 10²¹ V/m² where it is small.", "At Sc the asymmetry comes out as 0.00, with Vzz along c (towards a neighbouring Sc), and 45Sc's coupling and highest NQR line as 0.028 and 0.006 MHz. Only Vzz is given as a value, and it shows only that the gradient is near zero, since in a metal so small a one may be mostly the k-mesh's noise."]}, "run_times": {"this_property": ["Our DFT code, r²SCAN single point with electric field gradients (12 atoms, 1,352 k-points): 14 s on 16 vCPUs (AMD EPYC).", "Our DFT code, r²SCAN single point with electric field gradients (12 atoms, 700 k-points): 22 s on 4 vCPUs (AMD EPYC).", "Together these used 5.2 vCPU-minutes."]}}